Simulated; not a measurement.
{"formula": "ZnMn2O4", "space_group": "I4_1/a", "property": "orbital make-up of the electronic states", "method": {"name": "r²SCAN+U (U = 1.7 eV on Mn), with Löwdin's projections of the states", "program": "our DFT code", "known_error": "In our tests on eleven compounds of Cr to Ni, VASP's U, which acts on other orbitals than our DFT code's, gave the d states 1 to 9 points more of the valence edge, in one made the lowest empty state another band's, and moved the d states' centre up by up to 0.4 eV and the anion's p down by up to 0.6 in the five where those were compared, while another choice of orbitals often changes a share by 10 to 60% of itself."}, "notes": ["Our DFT code projects the states on free atoms' orbitals, made orthogonal by Löwdin's method, and our own script averages over energy, so counts and shares are approximate.", "A shell's centre is the mean energy of the middle 80% of its filled states, over all its element's atoms, and its marks are the means around their 10% and 90% points. Its count includes its share of the bonds, so a formally empty shell has one too.", "What a shell has below the lowest energy that is counted, as in the 2s bands of N, O and F, is left out, so its count can be short.", "In our tests against measurement (in arXiv:1505.05245 and arXiv:2007.11150), r²SCAN put the d states of Zn and Cd 1.6 to 3.2 eV too high.", "Energies are from the valence-band top, and states are counted down to −12 eV, or −17 for Zn 3d. A shell may have gaps between its marks, so its centre is a mean and needn't be a level. Weight in a distant band can pull a mark far out, and the centre too.", "The U lowers the filled states of the shell that it acts on and raises the empty ones, so these figures depend on its size.", "The shares of the highest filled and the lowest empty state are means over any states that are degenerate with them. Those within 0.3 eV can differ, since a flatter band nearby can outweigh that state.", "The rest of the states lies in shells that aren't named, such as most elements' outer s, or in no orbital, as between the atoms. Most metals' empty p shells aren't projected on, so their neighbours' counts and shares take in part of that weight.", "The remaining notes are on the crystal's structure and ground state.", "A real form can lie above another if it is made at high pressure or temperature. DFT can also misrank two forms, as r²SCAN puts rutile above anatase, and hcp Co above bcc.", "In our tests on oxides, the gap in r²SCAN with a U missed measured ones by 0.5 eV on average, and was about as often too wide as too narrow.", "r²SCAN+U can choose the wrong magnetic order, or give one to a crystal that really has none."], "caution": "The crystal's structure or ground state is in some doubt; see the notes after the results.", "structure": {"origin_choice": 2, "cell": {"a": 6.097, "c": 8.07}, "sites": [["Zn", "4a", 0, 0.25, 0.125], ["Mn", "8d", 0, 0, 0.5], ["O", "16f", 0.025, 0.0162, 0.7359]], "relaxed_in": "r²SCAN+U (U = 1.7 eV on Mn)", "starting_structure": "a calculated one from the Materials Project"}, "values": {"filled_shells": {"Zn 3d": {"electrons_per_atom": 9.9, "centre_eV": -5.56, "lower_mark_eV": -6.6, "upper_mark_eV": -3.4}, "Mn 3d": {"electrons_per_atom": 4.9, "centre_eV": -3.93, "lower_mark_eV": -6.4, "upper_mark_eV": -1.3}, "O 2p": {"electrons_per_atom": 5.2, "centre_eV": -4.03, "lower_mark_eV": -6.6, "upper_mark_eV": -1.7}}, "shares_within_0.3_eV_of_the_valence_band_top_percent": {"O 2p": 53, "Mn 3d": 42, "Zn 3d": 1, "the rest": 3}, "shares_within_0.3_eV_of_the_conduction_band_bottom_percent": {"Mn 3d": 55, "O 2p": 31, "Zn 3d": 1, "the rest": 13}, "shares_of_the_highest_filled_state_percent": {"O 2p": 59, "Mn 3d": 38, "Zn 3d": 1, "the rest": 2}, "shares_of_the_lowest_empty_state_percent": {"Mn 3d": 54, "O 2p": 31, "Zn 3d": 1, "the rest": 15}}, "ground_state": {"method": "r²SCAN+U", "program": "our DFT code", "energy_above_hull_meV_per_atom": 19, "magnetic_order": "antiferromagnetic"}, "notes_on_the_results": {"notes": ["The remaining notes are on the crystal's structure and ground state.", "The crystal lies 19 meV per atom above another structure of this formula, a measured one (COD 9012842) in space group I4_1/amd.", "The electrons with a U may settle in several states, and this is the lowest that a search found in this cell."]}, "run_times": {"this_property": ["Our DFT code, r²SCAN+U single point with density of states (14 atoms, 6×6×6 k-mesh, 13×13×13 k-mesh for the density of states, spin-polarised): 89 s on 16 vCPUs (AMD EPYC)."]}}